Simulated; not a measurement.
{"formula": "MgHgCd2S4", "space_group": "I-42m", "property": "point defect", "of": {"defect": "La on Hg's site"}, "method": {"name": "r²SCAN+rVV10 supercell at one k-point, searched from several starting structures in PBEsol, corrected for its size, and set against HSE06's band edges", "program": "VASP 6.6.1, with our DFT code for the band edges and the permittivity, and pydefect 0.10.1 for the correction", "known_error": "Twenty donors' levels were 0.15 eV from measured ones on average, but the seven deeper than 0.1 eV were 0.4 off and the worst 1.4; formation energies were 0.5 eV off for Schottky and Frenkel pairs, nearly all in halides, and a like calculation of neutral oxygen vacancies was 0.8 eV off."}, "notes": ["Charges from +1 to −1 were calculated, in a supercell of 48 atoms whose images lie 10.9 Å apart. There, at one mean-value k-point, away from Γ, VASP relaxed eight defect structures with PBEsol, and then, with r²SCAN+rVV10, the best at each charge that the defect held. A relaxation stops, often at its first step in the second functional, once it is predicted to gain under 4 meV more in the first or 8 meV in the second, and that gain is counted. One that runs out of steps may have up to 50 meV left. The size correction (after Kumagai and Oba) uses a static permittivity of 9.7 to 10.7 by axis.", "Only the nearest neighbours are listed, so longer bonds may be left out.", "The remaining notes are on the crystal's structure and ground state.", "The gap in r²SCAN+rVV10 is typically 20 to 30% too narrow, by our tests."], "structure": {"cell": {"a": 5.8, "c": 11.644}, "sites": [["Mg", "2a", 0, 0, 0], ["Hg", "2b", 0, 0, 0.5], ["Cd", "4d", 0, 0.5, 0.25], ["S", "8i", 0.2409, 0.2409, 0.1227]], "relaxed_in": "r²SCAN+rVV10", "starting_structure": "a calculated one from the Alexandria database"}, "values": {"host_band_gap_eV": 2.21, "stable_charges": [1, 0], "transition_levels": [{"charges": "+1/0", "above_valence_band_eV": 2.19, "below_conduction_band_eV": 0.03, "kind": "shallow donor"}], "formation_energy_with_fermi_level_at_valence_band_top_eV": {"+1": -0.03, "0": 2.16, "-1": 4.62}, "formation_energy_with_fermi_level_in_mid_gap_eV": 1.07, "growth_for_these_energies": {"favours_the_defect": "most", "chemical_potentials_from_elements_at_0_K_eV": {"La": -5.62, "Hg": 0.0}, "in_equilibrium_with": ["the phases into which the crystal would decompose, in its place", "elemental Hg", "solid CdS from the Materials Project", "solid MgS from the Materials Project", "solid La₂S₃ from the Materials Project"]}}, "ground_state": {"method": "r²SCAN+rVV10", "program": "our DFT code", "energy_above_hull_meV_per_atom": 29, "magnetic_order": "none"}, "notes_on_the_results": {"notes": ["Aligned by the mean electrostatic potential, HSE06's valence-band top lies 0.38 eV below r²SCAN+rVV10's, and its conduction-band bottom 0.25 eV above r²SCAN+rVV10's, whose gap is 1.59 eV with the supercell's settings. These values leave out spin–orbit coupling, which hardly changes the ground state's gap. Unless it is said below, a deep level stays put while those edges move, so its depth changes by that edge's shift.", "The level (+1/0) is shallow: no deeper state of its electron was found by a search that began in PBEsol, and a hydrogen-like model with a calculated band mass of 0.19 free-electron masses binds it by roughly 0.026 eV. No negative state was found to be stable in the gap (though the crossing (+1/−1) lies only 0.11 eV inside the conduction band).", "At a charge of +1, it has 4 S at 2.74 Å, where Hg had 4 S at 2.56 Å.", "At a charge of −1 it or the atoms near it can rearrange, but the best such structure that was found misses being stable by 0.25 eV where it comes nearest: it has 5 S at 2.77 to 2.89 Å, where Hg had 4 S at 2.56 Å, and lies 0.4 Å off the site, and one S atom has moved 1.6 Å towards the defect's site.", "These energies put the crystal 29 meV per atom above its competing phases of other formulas, which is within the functional's error, so it is taken as level with them, which narrows the chemical potentials' range or fixes them.", "Where La has a partly filled d or f shell, its levels are less sure, since r²SCAN misplaces such a shell. At a charge of −1 the extra electrons spread widely from each of the search's usual starting structures that settled in PBEsol, whose conduction band lies too low. So three distorted starting structures were relaxed again at a k-point where that band lies 0.58 eV higher. The lowest structure that kept those electrons localised was relaxed in r²SCAN+rVV10 at the usual k-point, and kept them there too.", "With the Fermi level less than 0.03 eV above the valence-band top its energy is below zero, so it would form until it had pushed the Fermi level back."]}, "run_times": {"this_property": ["Our DFT code, r²SCAN single point, 2 runs (8 atoms): 6 s (75 k-points) and 14 s (200 k-points) on 4 vCPUs (Intel Xeon 6975P-C).", "Our DFT code, r²SCAN single point with band energies, 3 runs (8 atoms): from 8 s (75 k-points, bands at 3 k-points) to 12 s (75 k-points, bands at 49 k-points) on 4 vCPUs, summing to 30 s.", "Our DFT code, HSE06 single point (8 atoms, 75 k-points): 26 s on 16 vCPUs (AMD EPYC).", "Our DFT code, r²SCAN DFPT Γ-point phonons, permittivity and Born charges with their ground state (8 atoms, 75 k-points, further k-points of its own for the field's response): 33 s on 16 vCPUs (AMD EPYC).", "pydefect, finite-size charge corrections, 11 runs: 2 to 3 s each on 4 vCPUs, summing to 26 s.", "Its runs, timed or not, include those on the perfect crystal, and any on an element, but not those behind its hull of competing phases."]}}